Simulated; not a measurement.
{"formula": "Ag2MnV2Se6", "space_group": "C2/m", "property": "magnetic ground state among collinear orders", "method": {"name": "r²SCAN", "program": "dft", "known_error": "On metals of V to Ni other than oxides and halides in our tests, it told rightly whether a magnet has a net moment or is an antiferromagnet in 82 of 96, made strong magnets' net moments 14% too large on average, and gave moments to 13 of 22 that have no magnetic order. Its competing phases and elements may have used any of our builds. Put on one zero, their energies agreed within 0.13 meV per atom in nine of ten, but about one magnetic run in fifty ended in another state."}, "notes": ["The moments are spins alone, and a site's is that within a sphere whose radius is about 0.4 of its atom's shortest bond.", "A label such as Se1 counts that element's sites, in the structure's order.", "The polarisation is averaged over about 0.1 eV.", "r²SCAN can give a metal moments that are too large, or that the real one lacks, and can choose the wrong order."], "caution": "Some of these results are doubtful; see the notes after them.", "structure": {"cell": {"a": 6.406, "b": 10.834, "c": 7.405, "beta": 94.22}, "sites": [["Ag", "4g", 0, 0.141, 0], ["Mn", "2c", 0, 0, 0.5], ["V", "4h", 0, 0.3551, 0.5], ["Se", "4i", 0.3457, 0, 0.7074], ["Se", "8j", 0.1448, 0.1694, 0.3188]], "relaxed_in": "r²SCAN", "starting_structure": "a calculated one from the Alexandria database"}, "values": {"magnetic_order": "ferromagnetic", "kind_of_order_is_decided_in_this_method": false, "net_moment_μB_per_formula_unit": 7.0, "magnetisation_T": 0.32, "site_moments_μB": {"Mn": 3.56, "V": 1.82, "Se1": -0.19, "Se2": -0.11}, "spin_polarisation_at_fermi_level_percent": 100, "whole_band_gap_of_the_insulating_spin_eV": 1.2, "list_of_orders": [{"order": "parallel spins", "energy_meV_per_magnetic_atom": 0}, {"order": "spins opposed in none of the V–V pairs at 3.14 Å, none of the Mn–V pairs at 3.57 Å, none at 3.85 Å and all of the Mn–Mn pairs at 7.41 Å", "energy_meV_per_magnetic_atom": 1.3}, {"order": "spins opposed in none of the V–V pairs at 3.14 Å, none of the Mn–V pairs at 3.57 Å, all at 3.85 Å and none of the Mn–Mn pairs at 7.41 Å", "energy_meV_per_magnetic_atom": 35}, {"order": "Mn opposed to V (spins opposed in none of the V–V pairs at 3.14 Å, all of the Mn–V pairs at 3.57 Å, all at 3.85 Å and none of the Mn–Mn pairs at 7.41 Å)", "energy_meV_per_magnetic_atom": 110}, {"order": "spins opposed in all of the V–V pairs at 3.14 Å, half of the Mn–V pairs at 3.57 Å, half at 3.85 Å and all of the Mn–Mn pairs at 7.41 Å", "energy_meV_per_magnetic_atom": 162}]}, "ground_state": {"method": "r²SCAN", "program": "dft", "energy_above_hull_meV_per_atom": 37}, "notes_on_the_results": {"notes": ["By their coarse meshes of k-points, the list's energies can be several meV off.", "The magnetic order is undecided, since the lowest states are too close to rank with confidence. One of them has opposed spins and no net moment, and the values are for another.", "This is the lowest state found from 20 collinear starts. The list's distances and energies, per Mn or V atom, are from rougher runs with fewer k-points, on the structure relaxed from parallel spins. With the full k-points, and relaxed only where that promised a gain, the best other state lies 1.3 meV per Mn or V atom higher. The list leaves out further states, from +36 up.", "It is a half-metal, with its gap in the minority spin.", "The ground state's bands, in r²SCAN, touch or overlap only slightly, and that functional can close a real gap."]}}